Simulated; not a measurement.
{"formula": "SrPdZnSi2", "space_group": "I-4m2", "property": "electric field gradients and quadrupole couplings", "method": {"name": "r²SCAN", "program": "our DFT code", "known_error": "In our tests on 74 crystals, 83 quadrupole couplings of various elements lay typically 10% from the measured ones, and within 25% four times in five, though small ones can be far off."}, "notes": ["The gradients are for atoms at rest. Vzz is the tensor's principal value of largest size. A coupling is the size of eQVzz/h, for the isotope's tabulated quadrupole moment Q (Stone, IAEA, INDC(NDS)-0833, 2021).", "The gradient at Pd is what is left of large parts that cancel. In our repeats of gradients over 0.3 × 10²¹ V/m² that passed our other checks, our DFT code's and VASP's sizes differed by over a quarter at 3 of 36 sites of Pd and 12 of 55 of Pt."], "caution": "Some of these results are doubtful; see the notes after them.", "values": {"sites": {"Sr": {"Vzz_1e21_V_per_m2": 1.0, "asymmetry": 0.0, "isotope": "87Sr", "quadrupole_coupling_size_MHz": 7.4, "highest_NQR_line_MHz": 1.23}, "Pd": {"Vzz_1e21_V_per_m2": -0.87, "asymmetry": 0.0, "isotope": "105Pd", "quadrupole_coupling_size_MHz": 13.9, "highest_NQR_line_MHz": 4.16}, "Zn": {"Vzz_1e21_V_per_m2": -1.43, "asymmetry": 0.0, "Vzz_axis": "along c", "isotope": "67Zn", "quadrupole_coupling_size_MHz": 4.21, "highest_NQR_line_MHz": 1.26}, "Si": {"Vzz_1e21_V_per_m2": 1.02, "asymmetry": 0.05}}}, "structure": {"cell": {"a": 4.242, "c": 10.266}, "sites": [["Sr", "2a", 0, 0, 0], ["Pd", "2c", 0, 0.5, 0.25], ["Zn", "2d", 0, 0.5, 0.75], ["Si", "4e", 0, 0, 0.3819]], "relaxed_in": "r²SCAN", "starting_structure": "a calculated one from the Open Quantum Materials Database"}, "ground_state": {"method": "r²SCAN", "program": "our DFT code", "energy_above_hull_meV_per_atom": 0, "magnetic_order": "none"}, "notes_on_the_results": {"notes": ["At Sr, Pd and Si, a coarser mesh of k-points may change the gradient by up to a quarter, or by 0.04 × 10²¹ V/m² where it is small."]}, "run_times": {"this_property": ["Our DFT code, r²SCAN single point with electric field gradients, 2 runs (5 atoms): 19 s (2,025 k-points) and 35 s (4,608 k-points) on 4 vCPUs (AMD EPYC)."]}}